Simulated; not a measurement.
{"formula": "BaGa2Si2O8", "space_group": "C2/c", "property": "point defect", "of": {"defect": "Ga on Si's site", "site": ["Si", "8f", 0.1444, 0.0706, 0.9046]}, "method": {"name": "r²SCAN supercell at one k-point, searched from several starting structures in PBEsol, relaxed in VASP, given its energies by single points in our DFT code, corrected for its size, and set against HSE06's band edges", "program": "VASP 6.6.1 for the supercells' structures, with our DFT code for their energies, our DFT code for the band edges and the permittivity, and pydefect 0.10.1 for the correction", "known_error": "This sort of defect wasn't checked systematically, but donors' levels deeper than 0.1 eV were 0.4 eV from measured ones on average, and anion vacancies' 0.6 eV, and localised holes were up to 0.8 eV too deep; formation energies were 0.5 eV off for Schottky and Frenkel pairs, nearly all in halides, and a like calculation of neutral oxygen vacancies was 0.8 eV off. All those tests but the oxygen vacancies' had VASP's energies for the supercells, and not our DFT code's. The cells weren't relaxed again in our DFT code, which would usually change the energies only slightly. A capture's relaxation and emission peak are more sensitive to that."}, "notes": ["No charge more negative than −1 was calculated, so any level at which this Ga takes electrons into its own s shell is missing. Only the nearest neighbours are listed, so longer bonds may be left out. HSE06 often makes so wide a gap too narrow, by a few tenths of an eV or, in the widest, by over 2 eV, so levels may lie further from one edge or both than is given, and one just inside the true gap may be missed. The edges' error also passes into the formation energies of charged states, and of those with a shallow or localised carrier.", "The remaining notes are on the crystal's structure and ground state.", "A real form can lie above another if it is made at high pressure or temperature. DFT can also misrank two forms, as r²SCAN puts rutile above anatase, and hcp Co above bcc.", "The gap in r²SCAN is typically 20 to 30% too narrow, by our tests."], "caution": "Some of these results are doubtful; see the notes after them.", "structure": {"cell": {"a": 13.497, "b": 13.243, "c": 8.75, "beta": 100.86}, "sites": [["Ba", "8f", 0.1861, 0.2499, 0.2157], ["Ga", "8f", 0.0762, 0.1239, 0.534], ["Ga", "8f", 0.1301, 0.434, 0.886], ["Si", "8f", 0.0766, 0.3621, 0.5204], ["Si", "8f", 0.1444, 0.0706, 0.9046], ["O", "8f", 0.0447, 0.3676, 0.9917], ["O", "8f", 0.0604, 0.1172, 0.9967], ["O", "8f", 0.1072, 0.2496, 0.4689], ["O", "8f", 0.1159, 0.4308, 0.3894], ["O", "8f", 0.1353, 0.051, 0.3984], ["O", "8f", 0.1376, 0.3838, 0.6951], ["O", "8f", 0.1425, 0.1187, 0.7341], ["O", "8f", 0.2499, 0.1159, 0.0043]], "relaxed_in": "r²SCAN", "starting_structure": "a measured one from the Crystallography Open Database"}, "values": {"host_band_gap_eV": 6.0, "stable_charges": null, "transition_levels": [{"charges": "+2/+1", "above_valence_band_eV": null, "below_conduction_band_eV": null}, {"charges": "+1/0", "above_valence_band_eV": null, "below_conduction_band_eV": null}, {"charges": "0/-1", "above_valence_band_eV": 1.95, "below_conduction_band_eV": 4.05, "kind": "hole localised at the defect"}], "formation_energy_with_fermi_level_at_valence_band_top_eV": {"+2": null, "+1": null, "0": 2.01, "-1": 3.95}, "formation_energy_with_fermi_level_in_mid_gap_eV": 0.96, "growth_for_these_energies": {"favours_the_defect": "most", "chemical_potentials_from_elements_at_0_K_eV": {"Ga": -3.57, "Si": -7.19}, "in_equilibrium_with": ["O₂ gas at 1000 K and 1 bar", "solid BaGa₄O₇ (structure by analogy)"]}, "opposite_growth": {"chemical_potentials_from_elements_at_0_K_eV": {"Ga": 0.0, "Si": -1.91}, "in_equilibrium_with": ["elemental Ga", "solid BaSi₂O₅ from the Materials Project", "solid SiO₂ from the Materials Project"], "adds_to_formation_energy_eV": 1.71}, "unpaired_electrons": {"+2": null, "+1": 0, "0": 1, "-1": 0}, "capture_of_a_carrier": {"charge_before": 0, "captures": "electron", "zero_phonon_line_eV": 4.05, "relaxation_energy_eV": 1.31, "mean_phonon_energy_meV": 57, "huang_rhys_factor": 23.1, "classical_barrier_to_nonradiative_capture_eV": 1.43, "emission_peak_if_radiative_eV": 2.74, "emission_width_at_300_K_eV": 0.72}}, "ground_state": {"method": "r²SCAN", "program": "our DFT code", "energy_above_hull_meV_per_atom": 10, "magnetic_order": "none"}, "notes_on_the_results": {"notes": ["Charges from +3 to −1 were calculated, in a supercell of 104 atoms whose images lie 12.0 Å apart. There, at one mean-value k-point, away from Γ, VASP relaxed 19 defect structures with PBEsol, and then, with r²SCAN, the best at each charge that the defect held. A relaxation stops, often at its first step in the second functional, once it is predicted to gain under 4 meV more in the first or 8 meV in the second, and that gain is counted. One that runs out of steps may have up to 50 meV left. The size correction (after Kumagai and Oba) uses a static permittivity of 6.3 to 9.7 by axis. Of two sites it is on the one that is lowest at a charge of −1, by 0.15 eV in PBEsol. Its other charges were started only there, and on another site its levels may differ.", "Aligned by the mean electrostatic potential, HSE06's valence-band top lies 0.84 eV below r²SCAN's, and its conduction-band bottom 0.37 eV above r²SCAN's, whose gap is 4.80 eV with the supercell's settings. Unless it is said below, a deep level stays put while those edges move, so its depth changes by that edge's shift.", "The formation energies and levels are from single points in our DFT code with r²SCAN, at the same k-point, on the structures that VASP relaxed: the perfect cell's and the defect's at charges of +3, +2, +1, 0 and −1, and also as the trapped hole distorts it. The elements' energies are our DFT code's too, as the chemical potentials are. The structures, the spins, the orbitals that decide which states count and the relaxation that follows a capture are VASP's. So are r²SCAN's own gap and band edges above, and the energy by which the perfect crystal traps a carrier, which therefore compares only roughly with the energies here.", "At the level (0/−1) the hole is localised on a single O (one with 1 Ba and 2 Ga neighbours). Its energy is taken from the orbital that it empties, in the distorted cell with that orbital filled, since r²SCAN would spread it out, and moves with the valence-band top from r²SCAN to HSE06.", "At a charge of −1, it has 4 O at 1.81 to 1.85 Å, where Si had 4 O at 1.63 Å. At a charge of +2, with one unpaired electron and 95% of the atoms' spin on two O, it has 4 O at 1.80 to 1.97 Å, where Si had 4 O at 1.63 Å (of which 1 O is now 2.43 Å away), and lies 1.0 Å off the site, and 2 O atoms have moved 1.4 to 1.7 Å off their sites, and two O have formed a bond of 1.35 Å. At a charge of 0 the defect has the localised hole. 85% of its orbital is on one O. The O's 2 bonds to Ga, of 1.81 Å, lengthen by 0.09 Å, and its bond to Ba, of 2.80 Å, lengthens by 0.31 Å.", "At a charge of +1 it or the atoms near it can rearrange, but the best such structure that was found misses being stable by 0.55 eV where it comes nearest: it has 5 O at 1.81 to 2.14 Å, where Si had 4 O at 1.63 Å, and lies 0.7 Å off the site, and 2 O atoms have moved 1.3 to 1.6 Å off their sites, and two O have formed a bond of 1.53 Å.", "At a charge of 0 the defect can capture an electron from the conduction-band bottom, which frees 4.05 eV. The atoms then move, by 4.1 amu^½ Å in mass-weighted distance, and give 1.31 eV to phonons, so the emission peaks at 2.74 eV. Of that relaxation, 0.42 eV is the correction for the cell's size, mostly for the ions' polarisation beyond it. The motion and its forces are only those within the cell. By the forces that set off that motion, the phonons' mean energy is 57 meV, and so the Huang–Rhys factor is 23. That makes the band 0.64 eV wide at half its height in the cold, and 0.72 eV at 300 K. The two states' parabolas cross 1.4 eV up, which is the classical barrier to capture without light. Any error in HSE06's gap passes into these energies. Stiff modes rule the phonons' mean energy, so the Huang–Rhys factor is a lower bound. The electron is taken from its band's edge, though by this method it first traps itself in this crystal, by 0.42 eV, which would lower the zero-phonon line by as much. In our tests in GaN, this method's emission peaks were 0.15 to 0.9 eV too low.", "The closed shell at a charge of +1 came out unstable beside a stable open one, from whose structure it wasn't started. So a lower form or spin of it may have been missed, and its energy and levels aren't settled. By this method a hole also traps itself in the perfect crystal, by 1.00 eV, so no more than the rest of its depth binds it to the defect.", "These numbers aren't settled, and are only for information. With the Fermi level at the valence-band top, the formation energy came out at 1.88 eV at a charge of +1.", "O₂ is taken as no richer than at 1000 K and 1 bar, and all else is at 0 K. With the Fermi level less than 2.04 eV below the conduction-band bottom its energy is below zero, so it would form until it had pushed the Fermi level back.", "With two or more holes, this defect may have a lower structure than the search found, since two O atoms can then bond, and not every pair was tried. So the values that this is likeliest to change aren't given, and the others are for the structures that were found.", "The remaining notes are on the crystal's structure and ground state.", "The crystal lies 10 meV per atom above another structure of this formula, one built by analogy with a form of BaAl₂Si₂O₈, in space group P2_1/c."]}, "run_times": {"this_property": ["Our DFT code, r²SCAN single point (52 atoms, 18 k-points): 15 s on 16 vCPUs (AMD EPYC).", "Our DFT code, r²SCAN single point, 7 runs (104 atoms, 1 k-point): from 63 s (charged cell) to 2.2 min (spin-polarised) on 4 vCPUs (Intel Xeon), summing to 11 min.", "Our DFT code, HSE06 single point (52 atoms, 8 k-points): 4.4 min on 32 vCPUs (AMD EPYC).", "Our DFT code, r²SCAN single point with band energies (52 atoms, 30 k-points, bands at 4 k-points): 23 s on 16 vCPUs (AMD EPYC).", "Our DFT code, r²SCAN single point with band energies (52 atoms, 30 k-points, bands at 12 k-points): 86 s on 4 vCPUs (Intel Xeon).", "Our DFT code, r²SCAN DFPT Γ-point phonons, permittivity and Born charges with their ground state (52 atoms, 18 k-points, further k-points of its own for the field's response): 5.2 min on 16 vCPUs (Intel Xeon).", "pydefect, finite-size charge corrections, 30 runs: 2 to 4 s each on 4 vCPUs, summing to 87 s.", "Its runs, timed or not, include those on the perfect crystal, and any on an element, but not those behind its hull of competing phases."]}}